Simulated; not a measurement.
{"formula": "SrCu2Ga2Al", "space_group": "Cmcm", "property": "relaxed structure and formation energy", "method": {"name": "r²SCAN", "program": "dft", "known_error": "On alloys and other crystals with few anions or none in our tests, it missed measured formation enthalpies by 0.05 eV per atom and volumes by 1.5% on average. Its competing phases and elements may have used any of our builds. Put on one zero, their energies agreed within 0.13 meV per atom in nine of ten, but about one magnetic run in fifty ended in another state."}, "notes": ["A learned potential took the relaxation's first steps, and DFT finished it. No distortion of lower symmetry was looked for, except any that an order of spins or orbitals brings, so the crystal may be unstable against one.", "The hull is built from a list of measured and predicted phases of these elements, in the same method. Most of those were relaxed by a learned potential and then loosely by DFT, which in a few left the potential's cell as it was.", "In our tests the cohesive energies of 22 transition metals missed by 0.4 eV per atom on average, and a compound carries its elements' errors in proportion.", "The states at the Fermi level are averaged over about 0.1 eV.", "The formation energy is relative to fcc Sr (ferromagnetic in r²SCAN, unlike the real metal; the moments lower that metal by about 8 meV per Sr atom), fcc Cu, α-Ga and fcc Al.", "Our list of phases has no other structure of this formula, so none was compared."], "structure": {"cell": {"a": 10.387, "b": 8.093, "c": 5.122}, "sites": [["Sr", "4c", 0, 0.1612, 0.25], ["Cu", "8e", 0.2963, 0, 0], ["Ga", "8g", 0.1916, 0.7767, 0.25], ["Al", "4c", 0, 0.57, 0.25]], "relaxed_in": "r²SCAN", "before_relaxation": {"source": "a calculated one from the Open Quantum Materials Database", "space_group": "Cmcm", "cell": {"a": 10.431, "b": 8.195, "c": 5.168}, "sites": [["Sr", "4c", 0, 0.1629, 0.25], ["Cu", "8e", 0.2954, 0, 0], ["Ga", "8g", 0.1905, 0.7774, 0.25], ["Al", "4c", 0, 0.5691, 0.25]]}}, "values": {"formation_energy_eV_per_atom": -0.374, "energy_above_hull_meV_per_atom": 46, "cohesive_energy_eV_per_atom": 3.52, "band_gap_eV": 0.0, "states_at_fermi_level_per_eV_per_atom": 0.2, "unenhanced_sommerfeld_coefficient_mJ_per_K2_per_mol_of_atoms": 0.47, "density_g_per_cm3": 5.88, "volume_Å3_per_atom": 17.94, "magnetic_order": "none", "dimensions_of_bonding": 3, "is_polar": false, "nearest_neighbours_Å": {"Cu–Ga": 2.47, "Cu–Al": 2.54, "Sr–Ga": 3.28}, "neighbours": {"Sr": "8 Ga (4 at 3.28, 2 at 3.34 and 2 at 3.69 Å), 3 Al (1 at 3.31 and 2 at 3.36 Å), 8 Cu (4 at 3.58 and 4 at 3.69 Å) and 2 Sr at 3.66 Å", "Cu": "4 Ga (2 at 2.47 and 2 at 2.58 Å), 2 Al at 2.54 Å, 2 Cu at 2.56 Å and 2 Sr at 3.58 Å", "Ga": "4 Cu (2 at 2.47 and 2 at 2.58 Å), 1 Al at 2.60 Å, 2 Ga at 2.87 Å and 4 Sr (2 at 3.28, 1 at 3.34 and 1 at 3.69 Å)", "Al": "4 Cu at 2.54 Å, 2 Ga at 2.60 Å, 2 Al at 2.80 Å and 3 Sr (1 at 3.31 and 2 at 3.36 Å)"}, "lowest_mixture_of_other_formulas": [{"formula": "SrGa2", "space_group": "P6/mmm", "share_of_atoms": 0.462, "formation_energy_eV_per_atom": -0.602, "structure_is_from": "the Materials Project"}, {"formula": "Cu9Al4", "space_group": "P-43m", "share_of_atoms": 0.417, "formation_energy_eV_per_atom": -0.23, "structure_is_from": "the Materials Project"}, {"formula": "SrCu7Al6", "space_group": "Cmcm", "share_of_atoms": 0.09, "formation_energy_eV_per_atom": -0.351, "structure_is_by_analogy": true}, {"formula": "SrGa4", "space_group": "I4/mmm", "share_of_atoms": 0.032, "formation_energy_eV_per_atom": -0.479, "structure_is_from": "the Materials Project"}], "energy_above_that_mixture_meV_per_atom": 46}, "notes_on_the_results": {"notes": ["No lower state came from starting with parallel spins.", "Its electrons could fill whole bands, but these overlap the next by at least 1.44 eV."]}, "run_times": {"relaxation_and_ground_state": ["The learned potential PET-MAD, first guess at the structure, which DFT may not use (12 atoms): 12 s on 4 vCPUs (AMD EPYC).", "r²SCAN single point, 4 runs (12 atoms): from 13 s (48 k-points, spin-polarised) to 25 s (180 k-points, spin-polarised, light settings) on 4 vCPUs (AMD EPYC), summing to 73 s.", "r²SCAN single point (12 atoms, 448 k-points): 12 s on 16 vCPUs (AMD EPYC).", "r²SCAN relaxation (12 atoms, 192 k-points, 5 steps): 11 s on 16 vCPUs (AMD EPYC).", "r²SCAN single point with band energies (12 atoms, 200 k-points, bands at 185 k-points): 13 s on 16 vCPUs (AMD EPYC).", "Together these used 15 vCPU-minutes."]}}